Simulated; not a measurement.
{"formula": "PbTiO3", "space_group": "P4mm", "property": "a dopant's or impurity's charge states, levels and formation energy", "of": {"defect": "As on Pb's site"}, "series": ["Guests on Pb's site in PbTiO3 (P4mm)", "As on Pb's site in different crystals"], "results": {"r²SCAN": {"method": {"name": "r²SCAN supercell at one k-point, searched from several starting structures in PBEsol, corrected for its size, and set against HSE06's band edges, with the energies of the states that are stable or nearly so from a larger supercell of 115 atoms", "program": "VASP 6.6.1 for the supercells and the alignment of the band edges, and our DFT code for the host's permittivities, gap in HSE06 and competing phases, with our own scripts for the search, the relaxations and the size correction", "known_error": "As it's run here, 16 levels of single donors were 0.12 eV from measured ones on average, or 39% of their mean depth. It gave no value for 4 more, which may be the harder ones. The tests of the method as it's run here weren't blind: the calculation, and our rules for which values count, were refined after results on those cases had been seen, though nothing was fitted to them. With earlier builds and no larger supercell, a blind test missed our pass mark on 20 donors, whose depths were 0.15 eV from measured ones on average (75% of the mean depth). Formation energies were checked only for 8 interstitial 3d metals in Si, and were 0.43 eV (16%) from measured ones on average, and mostly too low.", "formation_energies": "They are VASP's, all lowered by 0.04 eV, which is our DFT code's difference from it on single points at a charge of +1, each with its own elements. That is because VASP's PAW files here are lighter."}, "values": {"host_band_gap_in_HSE06_eV": 3.06, "stable_charges": [1, 0], "further_charges_may_be_stable": true, "transition_levels": [{"charges": "+1/0", "rests_on": "the carrier's orbital in the distorted cell without it, which avoids self-interaction", "above_valence_band_eV": 2.86, "below_conduction_band_eV": 0.2}], "formation_energy_with_fermi_level_at_valence_band_top_eV": {"+1": -0.92, "0": 1.94, "-1": 5.31}, "formation_energy_with_fermi_level_in_mid_gap_eV": 0.61, "growth_for_these_energies": {"favours_the_defect": "most", "chemical_potentials_from_elements_at_0_K_eV": {"As": 0.0, "Pb": -0.43}, "in_equilibrium_with": ["elemental As", "solid Pb₂As₂O₅ from the Materials Project", "solid PbTi₃O₇ from the Materials Project"]}, "unpaired_electrons": {"+1": 0, "0": 1}, "capture_of_a_carrier": {"charge_before": 0, "captures": "hole", "zero_phonon_line_eV": 2.86, "relaxation_energy_eV": 0.64, "mean_phonon_energy_meV": 74, "huang_rhys_factor": 8.7, "classical_barrier_to_nonradiative_capture_eV": 1.94, "emission_peak_if_radiative_eV": 2.22, "emission_width_at_300_K_eV": 0.54}}, "bader_charges": {"method": "Bader's partition of r²SCAN's density in our DFT code, on VASP's structures and spins, in units of e. They are usually much smaller than formal charges.", "by_the_cell's_charge": {"+1": {"guest": 1.8, "atom_that_it_replaces": 1.43, "nearest_neighbours": [{"element": "O", "count": 4, "mean_charge": -1.27, "in_the_perfect_crystal": -1.27}]}}}, "second_code": {"method": "Our DFT code repeated the stable states in r²SCAN as single points on VASP's structures and spins, with its own PAW files and its own energies of the elements. It then searched each for a lower electronic state, with the spin free and the atoms held. The structures, the band edges, any change in a larger supercell and any hydrogen-like estimate are taken from the first calculation, so those aren't checked. For a localised carrier only the closed shell at its structure was repeated, since its energy is taken from that.", "levels_above_valence_band": {"(+1/0)": {"VASP_eV": 2.86, "dft_eV": 2.89, "difference_as_percent_of_the_gap": 1.0}}, "formation_energy_from_the_elements_in_mid_gap": {"VASP_eV": 1.09, "dft_eV": 1.04, "difference_as_percent": -4.0}, "search_by_charge": {"+1": "It found no state more than 0.05 eV lower."}}}, "HSE06": {"method": {"name": "HSE06 supercell at one k-point, with the atoms relaxed from where r²SCAN left them after a search in PBEsol, and also from where the other hybrid did, and corrected for its size, with r²SCAN's changes of energy in a larger supercell of 115 atoms", "program": "Our DFT code, after the semilocal runs in VASP 6.6.1, with our own scripts for the search, the relaxations and the size correction", "known_error": "As it's run here, 19 levels of single donors were 0.10 eV from measured ones on average, or 32% of their mean depth. It gave no value for 1 more, which may be the harder ones. The tests of the method as it's run here weren't blind: the calculation, and our rules for which values count, were refined after results on those cases had been seen, though nothing was fitted to them. With an earlier build of VASP, no larger supercell and the atoms held, a blind test missed our pass mark on 20 donors, whose depths were 0.13 eV from measured ones on average (59% of the mean depth)."}, "values": {"host_band_gap_eV": 3.12, "stable_charges": [1, 0], "further_charges_may_be_stable": true, "transition_levels": [{"charges": "+1/0", "above_valence_band_eV": 2.78, "below_conduction_band_eV": 0.34}], "capture_of_a_carrier": {"charge_before": 0, "captures": "hole", "zero_phonon_line_eV": 2.78, "relaxation_energy_eV": 0.9, "mean_phonon_energy_meV": 76, "huang_rhys_factor": 11.9, "classical_barrier_to_nonradiative_capture_eV": 0.98, "emission_peak_if_radiative_eV": 1.88, "emission_width_at_300_K_eV": 0.65}}}, "DD-RSH-CAM": {"method": {"name": "DD-RSH-CAM supercell at one k-point, with the atoms relaxed from where r²SCAN left them after a search in PBEsol, and corrected for its size, with r²SCAN's changes of energy in a larger supercell of 115 atoms", "program": "Our DFT code, after the semilocal runs in VASP 6.6.1, with our own scripts for the search, the relaxations and the size correction", "known_error": "As it's run here, 20 levels of single donors were 0.15 eV from measured ones on average, or 50% of their mean depth, and mostly too deep. The tests of the method as it's run here weren't blind: the calculation, and our rules for which values count, were refined after results on those cases had been seen, though nothing was fitted to them. With an earlier build of VASP, no larger supercell and the atoms held, a blind test missed our pass mark on 17 donors, whose depths were 0.19 eV from measured ones on average (79% of the mean depth)."}, "values": {"host_band_gap_eV": 3.86, "stable_charges": [1, 0, -1], "further_charges_may_be_stable": true, "transition_levels": [{"charges": "+1/0", "above_valence_band_eV": 2.83, "below_conduction_band_eV": 1.03}, {"charges": "0/-1", "above_valence_band_eV": 3.82, "below_conduction_band_eV": 0.04}], "capture_of_a_carrier": {"charge_before": 0, "captures": "hole", "zero_phonon_line_eV": 2.83, "relaxation_energy_eV": 1.13, "mean_phonon_energy_meV": 77, "huang_rhys_factor": 14.7, "classical_barrier_to_nonradiative_capture_eV": 0.64, "emission_peak_if_radiative_eV": 1.7, "emission_width_at_300_K_eV": 0.73}}}}, "agreement": "The functionals r²SCAN, HSE06 and DD-RSH-CAM agree that this defect can turn positive (a donor level), but not on whether it can also turn negative (an acceptor level): in r²SCAN and HSE06 it is stable at a charge of +1 and 0; in DD-RSH-CAM at +1, 0 and −1. A level counts here however deep it is, and needn't dope the crystal. Further charges may be stable in each. The one level that can be compared is (+1/0): r²SCAN, HSE06 and DD-RSH-CAM put it 93%, 89% and 73% of the way up their gaps, and differ by 20% of the gap. These results aren't independent: the hybrids start from r²SCAN's structures and spins, or from each other's, and try no other charge, and r²SCAN takes HSE06's band edges.", "formation_energy_from_the_elements_in_mid_gap": {"about": "The guest comes from its element at 0 K, and any atom that it replaces returns to its own, so no compound limits their chemical potentials. The Fermi level is in the middle of HSE06's gap, and each method has its own lowest charge there. The elements have r²SCAN's structures and magnetic orders in each method, but for weak moments and moves worth under 0.05 eV, and any change that r²SCAN found in a larger supercell is added in each. Unless it's noted otherwise, the r²SCAN and rev-vdW-DF2 values are VASP's, shifted by our DFT code's difference from it on single points in r²SCAN. The HSE06 value comes from the same code and supercells as its levels, with no dispersion forces. The rev-vdW-DF2 value comes from single points in VASP on r²SCAN's structures and spins, at each charge within 0.5 eV of the lowest in r²SCAN. HSE06's and rev-vdW-DF2's formation energies haven't been checked against measurements.", "r²SCAN": {"program": "VASP, shifted towards our DFT code", "charge": 1, "energy_eV": 1.04}, "HSE06": {"program": "our DFT code", "charge": 1, "energy_eV": 0.62, "by_charge_with_fermi_level_at_valence_band_top_eV": {"+1": -0.93, "0": 1.84}}, "rev-vdW-DF2": {"program": "VASP, shifted towards our DFT code", "charge": 1, "energy_eV": 0.83}, "agreement": {"on_the_sign": "they agree", "spread_eV": 0.42, "spread_as_percent_of_the_mean_size": 51}}, "explaining_quantities": {"about": "These are for the first supercell, and the charges that came out stable, except those whose energy is only an estimate. Each functional relaxes from the last one's structure, and stops once it's predicted to gain under 8 meV more (16 in r²SCAN, after its first step), so distances may be a few hundredths of an Å off its own minimum, or still the last one's. One k-point can split bonds that should be equal, by as much as 6% for a soft centre in a narrow gap, and so a splitting of that size doesn't show a real distortion. A guest's move off its site may be false too. Orbitals are Kohn–Sham ones at the supercell's one k-point, which misses the band edges, and count from that functional's own valence-band top with no correction for the cell's charge, so they aren't transition levels. The nearest atoms needn't all be bonded.", "host_band_edges_on_r²SCAN's_structure_with_the_mean_potentials_aligned": {"r²SCAN": {"valence_band_top_eV": 0.0, "conduction_band_bottom_eV": 2.14}, "HSE06": {"valence_band_top_eV": -0.37, "conduction_band_bottom_eV": 2.69}}, "host_static_permittivity_in_r²SCAN_principal_values": [16.8, 52.2, 52.2], "r²SCAN": {"moments_and_shares": "within VASP's atomic spheres", "nearest_atoms_of_the_replaced_atom_Å": {"O": [2.48, 2.49, 2.49, 2.49, 2.8, 2.8, 2.81, 2.81]}, "by_charge": {"+1": {"nearest_atoms_Å": {"O": [1.94, 1.94, 1.94, 1.95, 3.08, 3.08, 3.09, 3.09]}, "guest_off_its_site_Å": 0.65, "largest_move_of_a_host_atom_Å": 0.19, "the_cell's_moment_μB": 0, "highest_filled_orbital": {"eV": -0.56, "percent_on_the_guest": 1}, "lowest_empty_orbital": {"eV": 2.15, "percent_on_the_guest": 0}}, "0": {"nearest_atoms_Å": {"O": [1.94, 1.95, 1.95, 1.95, 3.08, 3.09, 3.09], "Ti": [3.1]}, "guest_off_its_site_Å": 0.65, "largest_move_of_a_host_atom_Å": 0.2, "percent_of_the_trapped_carrier_on_the_guest": 1}}}, "HSE06": {"moments_and_shares": "Hirshfeld's and Voronoi's, in our DFT code", "nearest_atoms_of_the_replaced_atom_Å": {"O": [2.46, 2.46, 2.46, 2.46, 2.82, 2.82, 2.82, 2.82]}, "by_charge": {"+1": {"nearest_atoms_Å": {"O": [1.93, 1.94, 1.94, 1.94, 3.1], "Ti": [3.1, 3.1, 3.1]}, "guest_off_its_site_Å": 0.64, "largest_move_of_a_host_atom_Å": 0.19, "the_cell's_moment_μB": 0, "highest_filled_orbital": {"eV": -0.59, "percent_on_the_guest": 2}, "lowest_empty_orbital": {"eV": 3.19, "percent_on_the_guest": 0}}, "0": {"nearest_atoms_Å": {"O": [1.92, 1.93, 1.94, 1.95, 3.11], "Ti": [3.09, 3.1, 3.1]}, "guest_off_its_site_Å": 0.64, "largest_move_of_a_host_atom_Å": 0.21, "the_cell's_moment_μB": 1, "moment_on_the_guest_μB": 0.02, "highest_filled_orbital": {"eV": 1.93, "percent_on_the_guest": 2}, "lowest_empty_orbital": {"eV": 3.25, "percent_on_the_guest": 0}}}}, "DD-RSH-CAM": {"moments_and_shares": "Hirshfeld's and Voronoi's, in our DFT code", "nearest_atoms_of_the_replaced_atom_Å": {"O": [2.45, 2.45, 2.45, 2.45, 2.83, 2.83, 2.83, 2.83]}, "by_charge": {"+1": {"nearest_atoms_Å": {"O": [1.92, 1.92, 1.92, 1.92], "Ti": [3.09, 3.09, 3.09, 3.09]}, "guest_off_its_site_Å": 0.66, "largest_move_of_a_host_atom_Å": 0.19, "the_cell's_moment_μB": 0, "highest_filled_orbital": {"eV": -0.58, "percent_on_the_guest": 3}, "lowest_empty_orbital": {"eV": 3.93, "percent_on_the_guest": 0}}, "0": {"nearest_atoms_Å": {"O": [1.9, 1.91, 1.93, 1.94], "Ti": [3.08, 3.09, 3.09, 3.09]}, "guest_off_its_site_Å": 0.67, "largest_move_of_a_host_atom_Å": 0.22, "the_cell's_moment_μB": 1, "moment_on_the_guest_μB": 0.01, "highest_filled_orbital": {"eV": 1.1, "percent_on_the_guest": 2}, "lowest_empty_orbital": {"eV": 3.98, "percent_on_the_guest": 0}}, "-1": {"nearest_atoms_Å": {"O": [1.79, 1.84, 2.69, 2.87, 2.96, 3.11], "Ti": [3.02, 3.22]}, "guest_off_its_site_Å": 0.75, "largest_move_of_a_host_atom_Å": 0.38, "the_cell's_moment_μB": 0, "moment_on_the_guest_μB": -0.61, "highest_filled_orbital": {"eV": 1.87, "percent_on_the_guest": 57}, "lowest_empty_orbital": {"eV": 3.94, "percent_on_the_guest": 0}}}}}, "structure": {"host": {"relaxed_in": "r²SCAN", "relaxed_by": "our DFT code", "cell": {"a": 3.842, "c": 4.483}, "sites": [["Pb", "1a", 0, 0, 0], ["Ti", "1b", 0.5, 0.5, 0.4515], ["O", "1b", 0.5, 0.5, 0.8398], ["O", "2c", 0.5, 0, 0.3487]], "starting_structure": "a measured one from the Crystallography Open Database"}, "defect_in_r²SCAN": {"supercell_vectors_Å": [[7.685, -3.842, 4.483], [3.842, 7.685, -4.483], [-3.842, 7.685, 4.483]], "the_16_nearest_atoms_from_the_guest_by_charge_Å": {"+1": [["O", 0.0, 1.74, 0.86], ["O", 0.0, -1.74, 0.86], ["O", -1.75, 0.0, 0.86], ["O", 1.74, 0.0, 0.86], ["O", -1.96, 1.99, -1.3], ["O", -1.97, -1.98, -1.3], ["O", 2.0, -1.97, -1.29], ["O", 1.99, 1.97, -1.3], ["Ti", 1.97, 1.98, 1.37], ["Ti", 1.98, -1.96, 1.37], ["Ti", -1.97, -1.98, 1.38], ["Ti", -1.97, 1.97, 1.37], ["Pb", 0.01, 0.02, 3.87], ["Pb", -3.82, -0.01, -0.7], ["Pb", -0.02, -3.84, -0.7], ["Pb", -0.02, 3.84, -0.7]], "0": [["O", -0.01, 1.74, 0.86], ["O", 1.74, -0.02, 0.86], ["O", -0.01, -1.76, 0.84], ["O", -1.77, -0.01, 0.84], ["O", -1.94, 2.0, -1.3], ["O", 2.0, -1.96, -1.3], ["O", -1.96, -1.98, -1.34], ["Ti", -1.96, 1.98, 1.36], ["Ti", -1.97, -1.97, 1.36], ["Ti", 1.99, -1.96, 1.36], ["O", 2.0, 1.98, -1.31], ["Ti", 1.94, 1.95, 1.45], ["Pb", 0.02, 0.02, 3.86], ["Pb", -3.81, 0.0, -0.72], ["Pb", -0.01, -3.83, -0.71], ["Pb", 3.87, 0.01, -0.68]]}}}, "notes": {"on all the methods": ["Charges from +3 to −1 were calculated, in a supercell of 60 atoms whose images lie 9.7 Å apart. There, at one mean-value k-point, away from Γ, VASP relaxed 50 defect structures with PBEsol, and then, with r²SCAN, the best at each charge that the defect held. A relaxation stops, often at its first step in the second functional, once it is predicted to gain under 4 meV more in the first or 8 meV in the second (16 after its first step), and that gain is counted. One that runs out of steps may have up to 50 meV left. The size correction (after Kumagai and Oba) uses a static permittivity of 17 to 52 by axis. Of the structures in PBEsol, 24 began from random distortions, at charges of +1 and −1, and eleven of these came to no usable end. Where PBEsol left other forms near the best there, the lowest few were relaxed in r²SCAN too. Last, five in PBEsol began from the best structure of a nearby charge. That stage, with its finds carried to nearby charges, lowered the first supercell's own state by 0.15 eV at −1.", "Only the nearest neighbours are listed, so longer bonds may be left out.", "Every value leaves out spin–orbit coupling, which in r²SCAN narrows the host's gap by 0.02 eV (1%).", "The host was relaxed with its symmetry kept. On a coarser k-mesh that both codes took, VASP's gap with the supercell's PAW files differs from our DFT code's in HSE06 by −0.065 eV (−2.1%), and in DD-RSH-CAM by −0.062 eV (−1.7%). The conduction-band bottom is set by our DFT code's gap, so depths below it from VASP's cells would change by as much against VASP's own.", "DD-RSH-CAM's share of exact exchange comes from the electronic permittivity in r²SCAN, and wasn't made self-consistent. Fitted to the screening in the random-phase approximation on r²SCAN's bands, its inverse range is 1.40 Å⁻¹.", "The search can still miss a lower structure. In 91 settled defects of a random sample, twelve further random starting structures at each charge that they held lowered the least energy at some Fermi level by over 0.1 eV in 11, in r²SCAN's first supercell. The median of those falls was 0.4 eV (17% of the gap), and the largest 1.9 eV. Counting unstable charges too, 27 of 424 states fell by over 0.1 eV. This record's values include no such further random structures.", "At a charge of −1, the stage with random starts replaced the search's earlier state, for a gain of under 0.5 eV. That earlier state didn't go on to any larger supercell or hybrid, where it could be the lower. ", "To scale any error here, 0.1 eV is 3.3% of this crystal's gap in HSE06. The tests and other runs of ours that the methods' notes cite mostly used earlier builds of the programs."], "on r²SCAN": ["Aligned by the mean electrostatic potential, HSE06's valence-band top lies 0.37 eV below r²SCAN's, and its conduction-band bottom 0.55 eV above r²SCAN's, whose gap is 2.14 eV with the supercell's settings. Unless it is said below, a deep level stays put while those edges move, so its depth changes by that edge's shift.", "With r²SCAN, VASP also relaxed the states that are stable or nearly so in a larger supercell, of 115 atoms whose images lie 12.2 Å apart, and corrected them likewise. That changed their energies by −0.06 eV at +1, −0.08 eV at 0 with the electron trapped and +0.03 eV at −1. The results include those changes, while the structures and the relaxation that follows a capture are the first cell's. Any other charge takes the change of the nearest one that was repeated without a trapped carrier. Counting from the valence-band top, the first cell alone gave (+1/0) at 2.88 eV.", "At the level (+1/0) the electron is localised on a single Ti (one with 6 O neighbours), though it is at the point of spreading. Its energy is taken from the orbital that it fills, in the distorted cell with that orbital empty, since r²SCAN would spread it out, and moves with the conduction-band bottom from r²SCAN to HSE06. It isn't known whether the defect can turn negative, since no starting structure put a second electron into the first one's distortion.", "At a charge of +1, it has 4 O at 1.94 Å, where Pb had 8 O at 2.48 to 2.81 Å (of which 4 O are now 3.08 Å away), and lies 0.6 Å off the site. At a charge of 0 the defect has the localised electron. 66% of its orbital is on one Ti, with 15% in all on two more Ti nearby. The first Ti's 6 bonds to O, of 1.76 to 2.67 Å, lengthen by between 0.01 and 0.12 Å.", "At a charge of −1 it or the atoms near it can rearrange, but the best such structure that was found misses being stable by 0.31 eV where it comes nearest: it has 3 O at 1.88 to 2.80 Å, where Pb had 8 O at 2.48 to 2.81 Å (of which 5 O are now 2.81 to 3.65 Å away), and lies 0.9 Å off the site.", "At a charge of 0 the defect can capture a hole from the valence-band top, which frees 2.86 eV. The atoms then move, by 1.7 amu^½ Å in mass-weighted distance, and give 0.64 eV to phonons, so the emission peaks at 2.22 eV. Of that relaxation, 0.23 eV is the correction for the cell's size, mostly for the ions' polarisation beyond it. The motion and its forces are only those within the cell. By the forces that set off that motion, the phonons' mean energy is 74 meV, and so the Huang–Rhys factor is 8.7. That makes the band 0.51 eV wide at half its height in the cold, and 0.54 eV at 300 K. The two states' parabolas cross 1.9 eV up, which is the classical barrier to capture without light. Any error in HSE06's gap passes into these energies. Stiff modes rule the phonons' mean energy, so the Huang–Rhys factor is a lower bound. In our tests of an earlier version of this method in GaN, emission peaks were 0.15 to 0.9 eV too low, or 4 to 26% of its gap.", "With the Fermi level at the valence-band top, the formation energy is 0.56 eV at a charge of +3. By these runs that charge is never stable, and in a larger cell the defect may not keep it.", "O₂ is taken as no richer than at 1000 K and 1 bar, and all else is at 0 K. With the Fermi level less than 0.92 eV above the valence-band top its energy is below zero, so it would form until it had pushed the Fermi level back.", "In such a compound of Pb and Ti, HSE06's gap may be too wide as well as too narrow, and the levels' depths err with it. The edges' error also passes into the formation energies of charged states, and of those with a shallow or localised carrier.", "The chemical potentials rest on energies at 0 K in r²SCAN, by our DFT code, of the elements, the host and any competing phases, each relaxed within its symmetry and searched for lower magnetic states in small cells. Those phases were picked from lists of known and predicted crystals by earlier calculations and learned potentials' estimates, so one may have been missed. Unmeasured cells that seem to be only the host with a little of the guest weren't counted."], "on HSE06": ["Our DFT code then relaxed the perfect cell and six of the defect's structures in HSE06, on the same lattice. The perfect cell's atoms moved by up to 0.04 Å, which gained 0.22 eV, and the defect's structures were given the same moves beforehand. The valence-band top and the gap of 3.12 eV are HSE06's by our DFT code for the crystal's own cell, whose atoms were relaxed likewise, but on a k-mesh and with its symmetry kept. That widened the gap by 0.06 eV.", "At each structure's end our DFT code searched for a lower electronic state, with the net spin free. The atoms were held in that search, so it can miss a state that is lower only once they have moved. For the states that count it found none more than 0.03 eV lower.", "At a charge of −1 the defect was also relaxed from the structure and spin that it has in DD-RSH-CAM, which gave the state that counts, whose gain on relaxing is from there.", "With r²SCAN, VASP also relaxed the states that are stable or nearly so in a larger supercell, of 115 atoms whose images lie 12.2 Å apart, and corrected them likewise. That changed their energies by −0.06 eV at +1, −0.08 eV at 0 and +0.03 eV at −1. HSE06 wasn't run in that cell, and its energies at those charges are given the same changes. Any other charge takes the change of the nearest one that was repeated without a trapped carrier. Where its own electron is spread and not trapped, that state takes the change of the one without it.", "As the Fermi level rises through the gap, the defect's charge goes from +1 to 0. (+1/0) lies 2.78 eV above the valence-band top and 0.34 eV below the conduction-band bottom. No negative state was found to be stable in the gap (but no starting structure put a second electron into the first one's distortion).", "Counting from the valence-band top, the study from r²SCAN's energies, in HSE06's gap of 3.06 eV on r²SCAN's structure, has (+1/0) at 2.86 eV. That study's energy at a charge of 0 isn't plain r²SCAN's, whose self-interaction tends to spread a carrier. The trapped electron's energy is taken from its orbital, as calculated in the same structure without that carrier.", "At a charge of +1, it has 4 O at 1.94 Å, where Pb had 8 O at 2.45 to 2.83 Å (of which 4 O are now 3.11 Å away), and lies 0.6 Å off the site. At a charge of 0, with one unpaired electron and 78% of the atoms' spin on one Ti, it has 4 O at 1.93 Å, where Pb had 8 O at 2.45 to 2.83 Å (of which 4 O are now 3.11 Å away), and lies 0.6 Å off the site.", "At a charge of −1 it can rearrange, but the best such structure that was found misses being stable by 0.49 eV where it comes nearest: it has 3 O at 1.81 to 2.86 Å, where Pb had 8 O at 2.45 to 2.83 Å (of which 5 O are now 2.70 to 3.48 Å away), and lies 0.7 Å off the site.", "The defect's own relaxation in HSE06 gained 0.06 eV at +3, 0.01 eV at +1, 0.07 eV at 0 and 0.02 eV at −1.", "At a charge of 0 the defect can capture a hole from the valence-band top, which frees 2.78 eV. The atoms then move, by 2.0 amu^½ Å in mass-weighted distance, and give 0.90 eV to phonons, so the emission peaks at 1.88 eV. Of that relaxation, 0.26 eV is the correction for the cell's size, mostly for the ions' polarisation beyond it. The motion and its forces are only those within the cell. By the forces that set off that motion, the phonons' mean energy is 76 meV, and so the Huang–Rhys factor is 12. That makes the band 0.61 eV wide at half its height in the cold, and 0.65 eV at 300 K. The two states' parabolas cross 0.98 eV up, which is the classical barrier to capture without light. Any error in HSE06's gap passes into these energies. Stiff modes rule the phonons' mean energy, so the Huang–Rhys factor is a lower bound. This hybrid's light, as it's calculated here, wasn't checked against measurement.", "In such a compound of Pb and Ti, HSE06's gap may be too wide as well as too narrow, and the levels' depths err with it."], "on DD-RSH-CAM": ["Our DFT code then relaxed the perfect cell and five of the defect's structures in DD-RSH-CAM, on the same lattice. The perfect cell's atoms moved by up to 0.05 Å, which gained 0.43 eV, and the defect's structures were given the same moves beforehand. The valence-band top and the gap of 3.86 eV are DD-RSH-CAM's by our DFT code for the crystal's own cell, whose atoms were relaxed likewise, but on a k-mesh and with its symmetry kept. That widened the gap by 0.10 eV. DD-RSH-CAM's share of exact exchange falls from 100% at short range to 17% at long range, which is the inverse of the crystal's electronic permittivity, and is half way between at 0.3 Å. Where a band edge is made of d levels whose shell isn't full, DD-RSH-CAM's gap can be far too wide: by 1 to 3 eV in the monoxides from MnO to NiO (Liu et al., 2020, J. Phys.: Condens. Matter 32, 015502). In our tests it is 0.7 eV too wide in TiO₂, whose shell is empty, and in LiCoO₂, whose cobalt has no moment, it is 6.5 eV where HSE06 gives 4.2.", "At each structure's end our DFT code searched for a lower electronic state, with the net spin free. The atoms were held in that search, so it can miss a state that is lower only once they have moved. At a charge of −1 the state that counts is that search's, with opposed moments and no net spin, and lies 0.64 eV below the state with no net spin from which the search began, which is part of its gain on relaxing.", "With r²SCAN, VASP also relaxed the states that are stable or nearly so in a larger supercell, of 115 atoms whose images lie 12.2 Å apart, and corrected them likewise. That changed their energies by −0.06 eV at +1, −0.08 eV at 0 and +0.03 eV at −1. DD-RSH-CAM wasn't run in that cell, and its energies at those charges are given the same changes. Any other charge takes the change of the nearest one that was repeated without a trapped carrier. Where its own electron is spread and not trapped, that state takes the change of the one without it.", "As the Fermi level rises through the gap, the defect's charge goes from +1 to 0, then −1. (+1/0) lies 2.83 eV above the valence-band top and 1.03 eV below the conduction-band bottom. (0/−1) lies 3.82 eV above the valence-band top and 0.04 eV below the conduction-band bottom.", "Counting from the valence-band top, the study from r²SCAN's energies, in HSE06's gap of 3.1 eV, has (+1/0) at 2.86 eV. That puts (+1/0) 0.20 eV below HSE06's conduction-band bottom. That study's energy at a charge of 0 isn't plain r²SCAN's, whose self-interaction tends to spread a carrier. The trapped electron's energy is taken from its orbital, as calculated in the same structure without that carrier.", "At a charge of +1, it has 4 O at 1.92 Å, where Pb had 8 O at 2.44 to 2.84 Å (of which 4 O are now 3.13 Å away), and lies 0.7 Å off the site. At a charge of 0, with one unpaired electron and 83% of the atoms' spin on one Ti, it has 4 O at 1.90 to 1.94 Å, where Pb had 8 O at 2.44 to 2.84 Å (of which 4 O are now 3.14 Å away), and lies 0.7 Å off the site. At a charge of −1, it has 3 O at 1.79 to 2.87 Å, where Pb had 8 O at 2.44 to 2.84 Å (of which 5 O are now 2.69 to 3.51 Å away), and lies 0.7 Å off the site.", "At a charge of +3 it can rearrange, but the best such structure that was found misses being stable by 0.62 eV where it comes nearest: it has 6 O at 1.80 to 3.03 Å, where Pb had 8 O at 2.44 to 2.84 Å (of which 2 O are now 2.99 to 3.68 Å away), and lies 0.7 Å off the site, and one O atom has moved 1.2 Å off its site, and two O have formed a bond of 1.44 Å.", "The defect's own relaxation in DD-RSH-CAM gained 0.13 eV at +3, 0.02 eV at +1, 0.15 eV at 0 and 0.74 eV at −1.", "At a charge of 0 the defect can capture a hole from the valence-band top, which frees 2.83 eV. The atoms then move, by 2.4 amu^½ Å in mass-weighted distance, and give 1.13 eV to phonons, so the emission peaks at 1.70 eV. Of that relaxation, 0.27 eV is the correction for the cell's size, mostly for the ions' polarisation beyond it. The motion and its forces are only those within the cell. By the forces that set off that motion, the phonons' mean energy is 77 meV, and so the Huang–Rhys factor is 15. That makes the band 0.69 eV wide at half its height in the cold, and 0.73 eV at 300 K. The two states' parabolas cross 0.64 eV up, which is the classical barrier to capture without light. Any error in DD-RSH-CAM's gap passes into these energies. Stiff modes rule the phonons' mean energy, so the Huang–Rhys factor is a lower bound. This hybrid's light, as it's calculated here, wasn't checked against measurement.", "No starting structure put a second electron into the first one's distortion, so a state with two may lie lower than any here, which would deepen its level or add one.", "The level (0/−1) lies so near the conduction-band bottom that the charge −1 may not be stable."]}, "run_times": ["HSE06 single point, with a search for lower states, in our DFT code, 2 runs (60 atoms): 106 to 396 s each on 8 vCPUs (AMD EPYC).", "HSE06 relaxation, with a search for lower states, in our DFT code, 7 runs (60 atoms): 192 to 1,429 s each on 8 vCPUs (AMD EPYC, Intel Xeon).", "HSE06 band edges of the host in our DFT code (5 atoms): 8 s on 16 vCPUs (AMD EPYC).", "HSE06 relaxation of the host's own cell in our DFT code (5 atoms): 46 s on 8 vCPUs (Intel Xeon).", "HSE06 band edges of the host in our DFT code (5 atoms): 23 s on 8 vCPUs (Intel Xeon).", "DD-RSH-CAM single point, with a search for lower states, in our DFT code, 2 runs (60 atoms): 135 to 433 s each on 8 vCPUs (AMD EPYC).", "DD-RSH-CAM relaxation, with a search for lower states, in our DFT code, 7 runs (60 atoms): 430 to 4,510 s each on 8 vCPUs (AMD EPYC, Intel Xeon).", "DD-RSH-CAM band edges of the host in our DFT code (5 atoms): 13 s on 16 vCPUs (AMD EPYC).", "DD-RSH-CAM relaxation of the host's own cell in our DFT code (5 atoms): 74 s on 8 vCPUs (Intel Xeon).", "DD-RSH-CAM band edges of the host in our DFT code (5 atoms): 29 s on 8 vCPUs (AMD EPYC).", "HSE06 single point of a reference in our DFT code, 2 runs (1 to 2 atoms): 18 to 57 s each on 8 vCPUs (AMD EPYC).", "r²SCAN single point, with a search for lower states, in our DFT code, 3 runs (60 atoms): 32 to 139 s each on 8 vCPUs (AMD EPYC, Intel Xeon).", "r²SCAN single point of a reference in our DFT code, 2 runs (1 to 2 atoms): 4 to 6 s each on 8 vCPUs (AMD EPYC)."]}